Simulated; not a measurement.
{"formula": "K3CrO4", "space_group": "Fmm2", "property": "band gap", "method": {"name": "HSE06, without phonons or spin–orbit coupling", "program": "dft", "known_error": "In our tests on 44 magnetic insulators of 3d metals, HSE06 missed the measured gap, mostly an edge of absorption, by 0.7 eV on average, and was usually too wide."}, "notes": ["Whether the gap is direct is judged in the zone of the magnetic cell, which is twice as large as the crystal's primitive cell and folds its bands.", "Excitations within a partly filled d shell can absorb light far below this gap.", "The remaining notes are on the crystal's structure and ground state.", "r²SCAN+U can choose the wrong magnetic order, or give one to a crystal that really has none."], "caution": "The crystal's structure or ground state is in some doubt; see the notes after the results.", "structure": {"cell": {"a": 8.024, "b": 10.095, "c": 6.81}, "sites": [["K", "4a", 0, 0, 0], ["K", "8b", 0.25, 0.25, 0.156], ["Cr", "4a", 0, 0, 0.4997], ["O", "8c", 0, 0.1479, 0.3751], ["O", "8d", 0.1714, 0, 0.6464]], "relaxed_in": "r²SCAN+U (U = 1 eV on Cr)", "starting_structure": "a calculated one from the Materials Project"}, "values": {"band_gap_eV": 2.51, "gap_type": "indirect", "least_direct_gap_eV": 2.67, "sizes_of_the_largest_moments_within_atomic_spheres_μB": {"Cr": 0.78}}, "ground_state": {"method": "r²SCAN+U", "program": "dft", "energy_above_hull_meV_per_atom": 43, "band_gap_eV": 0.71, "magnetic_order": "antiferromagnetic", "kind_of_order_is_decided_in_this_method": false}, "notes_on_the_results": {"notes": ["The remaining notes are on the crystal's structure and ground state.", "The crystal's relaxation began in space group I-42m with 8 atoms in the primitive cell, and didn't keep that symmetry.", "The crystal lies 43 meV per atom above another structure of this formula, one from Alexandria in space group Pnma.", "The magnetic order is undecided, since the lowest states are too close to rank with confidence.", "The pattern of the opposed spins is in doubt, since the order that was lowest in rougher runs seems to lack a change of structure by which the ground state gained. The gap depends on the order: in r²SCAN+U and on the same k-points, another state, with a net moment of 1.0 μB per formula unit, has a gap that is 0.24 eV narrower."]}, "run_times": {"this_property": ["HSE06 single point with band energies (16 atoms, 36 k-points, bands at 4 k-points, spin-polarised): 52 s on 16 vCPUs (AMD EPYC)."]}}